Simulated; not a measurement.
{"formula": "La4CuSi3", "space_group": "Pmm2", "property": "magnetic ordering temperature, exchange couplings and magnons", "method": {"name": "r²SCAN linear response, with a classical Monte Carlo", "program": "The DFT code and UppASD 6.0.2"}, "notes": ["The spins are turned slightly, with all the electrons free to relax, and the energy is mapped on E = −Σ J e·e over pairs of unit vectors, so a positive J favours parallel spins.", "The response is on a k-mesh of 432 points, with 92 empty bands and a smearing of 0.1 eV.", "The Curie–Weiss temperature is much rougher than an ordering temperature, and can have the wrong sign where couplings compete.", "A coupling's neighbours are the number of such pairs that an atom of its first site has, on average.", "An element's sites are numbered as they come in the structure.", "The remaining notes are on the crystal's structure and ground state.", "r²SCAN can give a metal moments that are too large, or that the real one lacks, and can choose the wrong order."], "caution": "Some of these results are doubtful; see the notes after them.", "structure": {"cell": {"a": 4.094, "b": 4.453, "c": 11.413}, "sites": [["La", "1a", 0, 0, 0], ["La", "1b", 0, 0.5, 0.5003], ["La", "1c", 0.5, 0, 0.2859], ["La", "1d", 0.5, 0.5, 0.7831], ["Cu", "1a", 0, 0, 0.6924], ["Si", "1b", 0, 0.5, 0.2073], ["Si", "1c", 0.5, 0, 0.5783], ["Si", "1d", 0.5, 0.5, 0.0781]], "relaxed_in": "r²SCAN", "starting_structure": "a calculated one from the Alexandria database"}, "values": {"curie_temperature_K": 180, "mean_field_temperature_K": 242, "curie_weiss_temperature_K": 135, "model_keeps_the_order": true, "magnon_bandwidth_meV": 433, "mean_spins_with_what_they_induce_μB": {"La1": 0.54, "La2": 0.48, "La3": 0.39, "La4": 0.31}, "chief_couplings": [{"pair": "La2–La4", "distance_Å": 3.82, "neighbours": 2, "spins": "opposed", "J_meV": 1.4}, {"pair": "La1–La3", "distance_Å": 3.85, "neighbours": 2, "spins": "opposed", "J_meV": -0.5}, {"pair": "La2–La3", "distance_Å": 3.89, "neighbours": 4, "spins": "parallel", "J_meV": 9.2}, {"pair": "La1–La4", "distance_Å": 3.91, "neighbours": 4, "spins": "parallel", "J_meV": 7.1}, {"pair": "La1–La1", "distance_Å": 4.09, "neighbours": 2, "spins": "parallel", "J_meV": 10.9}, {"pair": "La2–La2", "distance_Å": 4.09, "neighbours": 2, "spins": "parallel", "J_meV": 7.7}, {"pair": "La2–La2", "distance_Å": 4.45, "neighbours": 2, "spins": "parallel", "J_meV": 3.8}, {"pair": "La3–La3", "distance_Å": 4.09, "neighbours": 2, "spins": "parallel", "J_meV": 4.2}, {"pair": "La1–La2", "distance_Å": 7.37, "neighbours": 4, "spins": "opposed", "J_meV": -2.2}, {"pair": "La1–La2", "distance_Å": 7.37, "neighbours": 4, "spins": "opposed", "J_meV": -1.3}]}, "ground_state": {"method": "r²SCAN", "program": "dft", "energy_above_hull_meV_per_atom": 61, "magnetic_order": "ferrimagnetic", "kind_of_order_is_decided_in_this_method": false}, "notes_on_the_results": {"notes": ["No d or f shell in it has a moment of over 0.25 μB, so the model takes the atoms with the largest moments for its spins. Such moments needn't act as rigid spins, so its temperatures may be far off.", "In this calculation it is a metal.", "All of one atom's couplings add up to: La1 +69.6, La2 +75.4, La3 +53.5, La4 +23.1 meV. In such a sum each counts as positive where it favours this order. The model fades them out between 7 and 14 Å, and each sum is of the faded ones, though the chief couplings are given whole. In the model, parallel spins lie 10 meV per spin above this order, with the structure held.", "In the model this order is stable against every small turn, so no spiral, canting or other order lies lower.", "Moments this small change their size as they turn, which the model leaves out, so the temperatures may be wrong by a factor of two or more.", "The magnons are from linear spin-wave theory without anisotropy, and long waves travel at 52 km/s in the fastest direction and 31 in the slowest. The higher magnons would be broadened by the electrons' spin flips. The model holds these small moments at a fixed size, so its magnons may be far off.", "The remaining notes are on the crystal's structure and ground state.", "The magnetic order is undecided, since the lowest states are too close to rank with confidence."]}, "run_times": {"this_property": ["r²SCAN single point (8 atoms, 72 k-points, spin-polarised, light settings): 43 s on 4 vCPUs (AMD EPYC).", "r²SCAN single point with exchange couplings (8 atoms, 432 k-points, spin-polarised): 34 min on 16 vCPUs (AMD EPYC).", "UppASD, classical Heisenberg Monte Carlo temperature scan with the model's ground state and spin waves (4 spins and 452 couplings per cell, supercells of some thousands of spins): 40 s on 16 vCPUs (AMD EPYC).", "Together these used 9.3 vCPU-hours."]}}